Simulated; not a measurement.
{"pair": "C–Os", "atomic_numbers": [6, 76], "series": ["Short-range repulsion between C and another atom", "Short-range repulsion between Os and another atom"], "about": "The energy of two neutral atoms as they're pushed together, over that of the separate atoms in the same method. It sets how an ion scatters and slows in plasma etching, sputtering and implantation. Each value is that of the lowest electronic state found with the nuclei at rest. A real collision can be too fast to stay in that state, and can eject electrons, and in a solid the neighbours change the last few eV.", "method": "All-electron calculations in PySCF, spin-unrestricted, with scalar relativity (spin-free X2C), Gaussian nuclei, density fitting and no spin–orbit coupling. The basis is Dyall's uncontracted all-electron triple-zeta one, to which we added even-tempered diffuse functions, and d and f functions in its gaps. It has no counterpoise correction. Of the functionals, r²SCAN is the main one, and only ωB97M-V has a term for dispersion.", "search": "At each distance r²SCAN searched the spins and the numbers of filled σ, π, δ and φ orbitals, in the like double-zeta basis, with real orbitals and the symmetry C2v. It moved one electron at a time, tried the neighbouring distances' configurations and orbitals, and tried opposite spins on the two atoms. The other methods ranked up to twelve of its configurations within 2 eV of its lowest, in that basis. Its own lowest few and each of theirs were then run in the triple-zeta basis, where each method gives its lowest. They all start from r²SCAN's orbitals, so they can miss a state that it puts higher or lacks, as where Hartree–Fock would part the two spins further, or slide into another of the same symmetry. No solution's stability was tested, so one may be a saddle point, and too high. For each free atom, up to eight within 2 eV were run in every method. A d-block atom was also run from every high-spin filling of its s and d orbitals, and of their hybrids. Under about 100 eV, Hartree–Fock then made a like search of its own for the pair, and gives the lower of its two results. MP2 and CCSD(T) weren't run on that search's states.", "correlated_methods": "CCSD(T) is unrestricted MP2 in the triple-zeta basis, plus the difference between CCSD(T) and MP2 in the double-zeta one, without its highest empty orbitals. For the pair it's the lowest over the configurations that are lowest in r²SCAN, ωB97M-V or MP2. A run with an amplitude over 0.6 has broken down, and isn't counted, for the pair or for an atom. CCSD(T) also needs the same Hartree–Fock determinant in both bases. So under 100 eV it isn't given where a jump in the difference between their MP2 correlation energies suggests otherwise, as at about 0.2% of points. MP2 and CCSD(T) correlate the outer 34 of the 82 electrons, and are given only at distances where a gap still lies between those and the rest. In MP2 tests of four heavy pairs that freeze shallow shells, that raised the repulsion by up to 4% at 20 to 110 eV, and by up to 16% at a few eV.", "formulas": "ZBL, Kr–C and Molière aren't calculations of this pair. They're the general screened Coulomb formulas that simulators of sputtering and implantation use, with the last two on Firsov's screening length, as in SDTrimSP's manual (Mutzke et al., report IPP 2019-02).", "numerical_checks": "A sample of 89 pairs was searched again, about twice as widely. Atoms with open d shells are the hardest to search, and there is one such atom in 39 of those pairs, and two in 14. Of the sample's 1845 distances, the second search was over 0.05 eV lower at 5 (at worst by 0.08 eV, for Mg–La at 2.2 Å, or 4% of its energy of 2.11 eV), and the first at 4 (at worst by 0.12 eV, for Br–Zr at 2 Å, or 7.1% of its energy of -1.67 eV). At 24 test geometries of 12 pairs, a much finer grid, exact integrals on the same density, and dropping fewer nearly dependent functions each moved r²SCAN's repulsion by at most 0.004 eV, and at most 0.7%.", "lab_check": "This sort of pair hasn't been checked against measurements, which we have only for pairs of noble gases. Pairs of noble gases missed our check against 26 curves of 14 pairs, which were fitted to the scattering of fast beams between 1954 and 1974, and mostly come from one review (Leonas, Sov. Phys. Usp. 15, 266 (1973)). At the middles of those curves, from 0.4 to 78 eV, r²SCAN's closest approach is off by a mean 5.4% (the mark was 5%, the signed mean is +3.7% and the worst 13%), CCSD(T)'s by 5.4% and the ZBL formula's by 9.7%. In its changes between pairs, of a mean 0.61 Å, r²SCAN is off by 21% (the mark was a third), with the right sign in 219 of the 222 over 0.1 Å.", "doubts": ["All the methods lack spin–orbit coupling, which is strong in Os. In rough tests of six pairs with W, Pt, Pb or Bi (smeared r²SCAN without spin, in the double-zeta basis), it raised the repulsion by 8 to 48% at 2 to 5 eV, and moved it by up to 5% near 35 eV, and by at most 0.6% over 200 eV. So the last few eV are probably too low, and the free atom's spin needn't be the real one's.", "Some of these results are doubtful; see the notes after them."], "free_atoms_in_r²SCAN": {"C": {"spin": 2, "highest_filled_level_eV": -6.57}, "Os": {"spin": 4, "highest_filled_level_eV": -5.02}}, "energies_eV": [{"distance_Å": 0.2, "r²SCAN": 7204.8, "LDA": 7199.3, "PBE0": 7203.5, "ωB97M-V": 7204.3, "Hartree–Fock": 7202.3, "MP2": 7201.9, "CCSD(T)": 7202.4, "ZBL": 8184.6, "Kr–C": 7649.3, "Molière": 7456.9}, {"distance_Å": 0.25, "r²SCAN": 4405.9, "LDA": 4400.3, "PBE0": 4405.3, "ωB97M-V": 4406.5, "Hartree–Fock": 4405.9, "MP2": 4405.2, "CCSD(T)": 4405.8, "ZBL": 5052.0, "Kr–C": 4721.9, "Molière": 4720.7}, {"distance_Å": 0.3, "r²SCAN": 2876.0, "LDA": 2870.2, "PBE0": 2876.0, "ωB97M-V": 2877.4, "Hartree–Fock": 2879.3, "MP2": 2876.2, "CCSD(T)": 2877.4, "ZBL": 3300.3, "Kr–C": 3085.5, "Molière": 3192.9}, {"distance_Å": 0.35, "r²SCAN": 1938.4, "LDA": 1933.0, "PBE0": 1938.6, "ωB97M-V": 1939.7, "Hartree–Fock": 1942.6, "MP2": 1937.5, "CCSD(T)": 1939.2, "ZBL": 2248.5, "Kr–C": 2099.5, "Molière": 2260.1}, {"distance_Å": 0.4, "r²SCAN": 1339.6, "LDA": 1334.8, "PBE0": 1339.8, "ωB97M-V": 1340.6, "Hartree–Fock": 1343.5, "MP2": 1338.0, "CCSD(T)": 1339.7, "ZBL": 1583.2, "Kr–C": 1473.4, "Molière": 1652.0}, {"distance_Å": 0.45, "r²SCAN": 950.9, "LDA": 946.4, "PBE0": 951.1, "ωB97M-V": 951.8, "Hartree–Fock": 954.7, "MP2": 949.2, "CCSD(T)": 950.8, "ZBL": 1144.6, "Kr–C": 1059.9, "Molière": 1235.8}, {"distance_Å": 0.5, "r²SCAN": 691.3, "LDA": 687.0, "PBE0": 691.5, "ωB97M-V": 692.2, "Hartree–Fock": 695.2, "MP2": 689.8, "CCSD(T)": 691.3, "ZBL": 845.7, "Kr–C": 778.3, "Molière": 940.4}, {"distance_Å": 0.6, "r²SCAN": 382.4, "LDA": 378.3, "PBE0": 382.4, "ωB97M-V": 383.0, "Hartree–Fock": 386.5, "MP2": 381.4, "CCSD(T)": 382.7, "ZBL": 486.1, "Kr–C": 441.0, "Molière": 564.6}, {"distance_Å": 0.7, "r²SCAN": 216.9, "LDA": 213.2, "PBE0": 216.8, "ωB97M-V": 217.4, "Hartree–Fock": 220.9, "MP2": 216.4, "CCSD(T)": 217.4, "ZBL": 294.3, "Kr–C": 263.2, "Molière": 350.4}, {"distance_Å": 0.8, "r²SCAN": 122.7, "LDA": 119.7, "PBE0": 122.7, "ωB97M-V": 123.1, "Hartree–Fock": 126.4, "MP2": 122.2, "CCSD(T)": 123.6, "ZBL": 185.2, "Kr–C": 163.3, "Molière": 222.4}, {"distance_Å": 0.9, "r²SCAN": 68.04, "LDA": 65.2, "PBE0": 67.82, "ωB97M-V": 68.08, "Hartree–Fock": 71.88, "MP2": 67.09, "CCSD(T)": 68.48, "ZBL": 120.1, "Kr–C": 104.3, "Molière": 143.5}, {"distance_Å": 1.0, "r²SCAN": 36.48, "LDA": 33.83, "PBE0": 36.22, "ωB97M-V": 36.39, "Hartree–Fock": 39.78, "MP2": 35.56, "CCSD(T)": 36.88, "ZBL": 79.75, "Kr–C": 68.18, "Molière": 93.76}, {"distance_Å": 1.1, "r²SCAN": 17.61, "LDA": 15.52, "PBE0": 17.61, "ωB97M-V": 17.91, "Hartree–Fock": 21.12, "MP2": 17.12, "CCSD(T)": 18.35, "ZBL": 54.06, "Kr–C": 45.33, "Molière": 61.9}, {"distance_Å": 1.2, "r²SCAN": 6.359, "LDA": 4.436, "PBE0": 6.413, "ωB97M-V": 6.797, "Hartree–Fock": 10.21, "MP2": 6.017, "CCSD(T)": 7.097, "ZBL": 37.31, "Kr–C": 30.54, "Molière": 41.2}, {"distance_Å": 1.3, "r²SCAN": -0.282, "LDA": -2.152, "PBE0": -0.17, "ωB97M-V": 0.244, "Hartree–Fock": 3.933, "MP2": -0.752, "CCSD(T)": 0.427, "ZBL": 26.16, "Kr–C": 20.8, "Molière": 27.62}, {"distance_Å": 1.4, "r²SCAN": -4.039, "LDA": -5.865, "PBE0": -3.868, "ωB97M-V": -3.416, "Hartree–Fock": 0.509, "MP2": -4.666, "CCSD(T)": -3.38, "ZBL": 18.62, "Kr–C": 14.28, "Molière": 18.63}, {"distance_Å": 1.5, "r²SCAN": -5.962, "LDA": -7.746, "PBE0": -5.734, "ωB97M-V": -5.238, "Hartree–Fock": -1.166, "MP2": -6.55, "CCSD(T)": -5.357, "ZBL": 13.43, "Kr–C": 9.873, "Molière": 12.62}], "closest_approach": {"about": "The turning point of a head-on collision with that energy in the centre-of-mass frame, by interpolating each method's energies.", "values": [{"energy_eV": 1, "distance_Å": {"r²SCAN": 1.276, "LDA": 1.245, "PBE0": 1.277, "ωB97M-V": 1.285, "Hartree–Fock": 1.381, "MP2": 1.268, "CCSD(T)": 1.289, "ZBL": 2.445, "Kr–C": 2.149, "Molière": 2.176}, "formulas'_errors_in_%_of_r²SCAN's_distance": {"ZBL": 91.7, "Kr–C": 68.4, "Molière": 70.6}, "of_the_methods_but_Hartree–Fock": {"spread_in_%_of_r²SCAN's_distance": 3.4, "against_ZBL": "all stop the atoms closer together"}}, {"energy_eV": 3, "distance_Å": {"r²SCAN": 1.244, "LDA": 1.218, "PBE0": 1.245, "ωB97M-V": 1.251, "Hartree–Fock": 1.321, "MP2": 1.238, "CCSD(T)": 1.255, "ZBL": 2.013, "Kr–C": 1.832, "Molière": 1.879}, "formulas'_errors_in_%_of_r²SCAN's_distance": {"ZBL": 61.8, "Kr–C": 47.3, "Molière": 51.1}, "of_the_methods_but_Hartree–Fock": {"spread_in_%_of_r²SCAN's_distance": 3.0, "against_ZBL": "all stop the atoms closer together"}}, {"energy_eV": 10, "distance_Å": {"r²SCAN": 1.162, "LDA": 1.143, "PBE0": 1.162, "ωB97M-V": 1.165, "Hartree–Fock": 1.203, "MP2": 1.158, "CCSD(T)": 1.169, "ZBL": 1.594, "Kr–C": 1.497, "Molière": 1.56}, "formulas'_errors_in_%_of_r²SCAN's_distance": {"ZBL": 37.2, "Kr–C": 28.8, "Molière": 34.3}, "of_the_methods_but_Hartree–Fock": {"spread_in_%_of_r²SCAN's_distance": 2.2, "against_ZBL": "all stop the atoms closer together"}}, {"energy_eV": 30, "distance_Å": {"r²SCAN": 1.029, "LDA": 1.017, "PBE0": 1.028, "ωB97M-V": 1.029, "Hartree–Fock": 1.046, "MP2": 1.025, "CCSD(T)": 1.031, "ZBL": 1.261, "Kr–C": 1.205, "Molière": 1.279}, "formulas'_errors_in_%_of_r²SCAN's_distance": {"ZBL": 22.6, "Kr–C": 17.1, "Molière": 24.3}, "of_the_methods_but_Hartree–Fock": {"spread_in_%_of_r²SCAN's_distance": 1.4, "against_ZBL": "all stop the atoms closer together"}}, {"energy_eV": 100, "distance_Å": {"r²SCAN": 0.835, "LDA": 0.83, "PBE0": 0.835, "ωB97M-V": 0.836, "Hartree–Fock": 0.842, "MP2": 0.834, "CCSD(T)": 0.836, "ZBL": 0.944, "Kr–C": 0.91, "Molière": 0.985}, "formulas'_errors_in_%_of_r²SCAN's_distance": {"ZBL": 13.0, "Kr–C": 8.9, "Molière": 17.9}, "of_the_methods_but_Hartree–Fock": {"spread_in_%_of_r²SCAN's_distance": 0.7, "against_ZBL": "all stop the atoms closer together"}}, {"energy_eV": 300, "distance_Å": {"r²SCAN": 0.643, "LDA": 0.64, "PBE0": 0.643, "ωB97M-V": 0.643, "Hartree–Fock": 0.645, "MP2": 0.642, "CCSD(T)": 0.643, "ZBL": 0.696, "Kr–C": 0.674, "Molière": 0.734}, "formulas'_errors_in_%_of_r²SCAN's_distance": {"ZBL": 8.3, "Kr–C": 4.9, "Molière": 14.2}, "of_the_methods_but_Hartree–Fock": {"spread_in_%_of_r²SCAN's_distance": 0.4, "against_ZBL": "all stop the atoms closer together"}}, {"energy_eV": 1000, "distance_Å": {"r²SCAN": 0.4424, "LDA": 0.4417, "PBE0": 0.4424, "ωB97M-V": 0.4426, "Hartree–Fock": 0.443, "MP2": 0.4422, "CCSD(T)": 0.4424, "ZBL": 0.4719, "Kr–C": 0.4592, "Molière": 0.4885}, "formulas'_errors_in_%_of_r²SCAN's_distance": {"ZBL": 6.7, "Kr–C": 3.8, "Molière": 10.4}, "of_the_methods_but_Hartree–Fock": {"spread_in_%_of_r²SCAN's_distance": 0.2, "against_ZBL": "all stop the atoms closer together"}}, {"energy_eV": 3000, "distance_Å": {"r²SCAN": 0.2948, "LDA": 0.2946, "PBE0": 0.2948, "ωB97M-V": 0.2949, "Hartree–Fock": 0.295, "MP2": 0.2948, "CCSD(T)": 0.2949, "ZBL": 0.312, "Kr–C": 0.3035, "Molière": 0.3086}, "formulas'_errors_in_%_of_r²SCAN's_distance": {"ZBL": 5.8, "Kr–C": 2.9, "Molière": 4.7}, "of_the_methods_but_Hartree–Fock": {"spread_in_%_of_r²SCAN's_distance": 0.1, "against_ZBL": "all stop the atoms closer together"}}]}, "momentum_transfer_cross_section": {"about": "The classical scattering integral of 1 − cos θ over the impact area, at that energy in the centre-of-mass frame, by our own quadrature. A calculated curve counts only where it's positive, so the pair's attraction is left out. The nuclear stopping is the energy that the moving atom loses to one at rest, integrated over the impact area, and so is that area times half its loss in a head-on collision. It's for the elements' mean masses, and leaves out electronic stopping.", "values": [{"energy_eV": 100, "area_Å²": {"r²SCAN": 2.55, "LDA": 2.51, "PBE0": 2.54, "ωB97M-V": 2.55, "Hartree–Fock": 2.59, "MP2": 2.53, "CCSD(T)": 2.55, "ZBL": 3.36, "Kr–C": 3.11, "Molière": 3.6}, "formulas'_errors_in_%_of_r²SCAN's_area": {"ZBL": 31.7, "Kr–C": 22.1, "Molière": 41.2}, "nuclear_stopping": {"C on Os": {"energy_in_the_laboratory_eV": 106, "eV_Å²": {"r²SCAN": 30.3, "ZBL": 39.9}}, "Os on C": {"energy_in_the_laboratory_eV": 1684, "eV_Å²": {"r²SCAN": 479.0, "ZBL": 631.0}}}}, {"energy_eV": 300, "area_Å²": {"r²SCAN": 1.59, "LDA": 1.57, "PBE0": 1.59, "ωB97M-V": 1.59, "Hartree–Fock": 1.6, "MP2": 1.58, "CCSD(T)": 1.59, "ZBL": 1.89, "Kr–C": 1.77, "Molière": 2.1}, "formulas'_errors_in_%_of_r²SCAN's_area": {"ZBL": 19.1, "Kr–C": 11.4, "Molière": 32.0}, "nuclear_stopping": {"C on Os": {"energy_in_the_laboratory_eV": 319, "eV_Å²": {"r²SCAN": 56.5, "ZBL": 67.3}}, "Os on C": {"energy_in_the_laboratory_eV": 5051, "eV_Å²": {"r²SCAN": 896.0, "ZBL": 1070.0}}}}, {"energy_eV": 1000, "area_Å²": {"r²SCAN": 0.801, "LDA": 0.797, "PBE0": 0.801, "ωB97M-V": 0.801, "Hartree–Fock": 0.803, "MP2": 0.8, "CCSD(T)": 0.8, "ZBL": 0.911, "Kr–C": 0.86, "Molière": 1.0}, "formulas'_errors_in_%_of_r²SCAN's_area": {"ZBL": 13.8, "Kr–C": 7.4, "Molière": 25.1}, "nuclear_stopping": {"C on Os": {"energy_in_the_laboratory_eV": 1063, "eV_Å²": {"r²SCAN": 95.1, "ZBL": 108.0}}, "Os on C": {"energy_in_the_laboratory_eV": 16838, "eV_Å²": {"r²SCAN": 1510.0, "ZBL": 1710.0}}}}, {"energy_eV": 3000, "area_Å²": {"r²SCAN": 0.376, "LDA": 0.375, "PBE0": 0.376, "ωB97M-V": 0.376, "Hartree–Fock": 0.377, "MP2": 0.376, "CCSD(T)": 0.376, "ZBL": 0.421, "Kr–C": 0.399, "Molière": 0.434}, "formulas'_errors_in_%_of_r²SCAN's_area": {"ZBL": 12.0, "Kr–C": 6.2, "Molière": 15.3}, "nuclear_stopping": {"C on Os": {"energy_in_the_laboratory_eV": 3189, "eV_Å²": {"r²SCAN": 134.0, "ZBL": 150.0}}, "Os on C": {"energy_in_the_laboratory_eV": 50514, "eV_Å²": {"r²SCAN": 2120.0, "ZBL": 2380.0}}}}]}, "electronic_states": {"about": "In r²SCAN. The screening is the energy as a share of the bare nuclei's repulsion. The spin is the excess of electrons with one spin over those with the other, or 2S. Where S² is well over S(S + 1), the determinant mixes several spin states, and its spin needn't be the true ground state's. Other methods' spins are given where their lowest configuration's differs. A dipole is positive if the second atom's end is. The next configuration's energy is over the lowest's, and is given only where one that was run lies within 1 eV. It has to differ in its numbers of σ, π, δ or φ electrons, or of doubly filled orbitals.", "values": [{"distance_Å": 0.2, "screening": 0.219, "electrons": "30 σ, 32 π, 16 δ, 4 φ", "spin": 0, "S²": 0.0, "highest_filled_level_eV": -3.67, "dipole_D": -2.28, "spin_in_other_methods": {"Hartree–Fock": 2}, "next_configuration_eV": 0.22, "starts_tried": 10}, {"distance_Å": 0.25, "screening": 0.168, "electrons": "30 σ, 32 π, 16 δ, 4 φ", "spin": 0, "S²": 0.0, "highest_filled_level_eV": -3.66, "dipole_D": -2.9, "spin_in_other_methods": {"Hartree–Fock": 2}, "next_configuration_eV": 0.25, "starts_tried": 11}, {"distance_Å": 0.3, "screening": 0.131, "electrons": "30 σ, 32 π, 16 δ, 4 φ", "spin": 0, "S²": 0.0, "highest_filled_level_eV": -3.71, "dipole_D": -3.66, "next_configuration_eV": 0.5, "starts_tried": 7}, {"distance_Å": 0.35, "screening": 0.103, "electrons": "30 σ, 32 π, 16 δ, 4 φ", "spin": 0, "S²": 0.0, "highest_filled_level_eV": -3.93, "dipole_D": -3.77, "next_configuration_eV": 0.97, "starts_tried": 7}, {"distance_Å": 0.4, "screening": 0.0816, "electrons": "30 σ, 32 π, 16 δ, 4 φ", "spin": 0, "S²": 0.0, "highest_filled_level_eV": -4.15, "dipole_D": -3.29, "starts_tried": 7}, {"distance_Å": 0.45, "screening": 0.0652, "electrons": "30 σ, 32 π, 16 δ, 4 φ", "spin": 0, "S²": 0.0, "highest_filled_level_eV": -4.23, "dipole_D": -2.99, "starts_tried": 7}, {"distance_Å": 0.5, "screening": 0.0526, "electrons": "30 σ, 32 π, 16 δ, 4 φ", "spin": 0, "S²": 0.0, "highest_filled_level_eV": -4.25, "dipole_D": -2.85, "starts_tried": 8}, {"distance_Å": 0.6, "screening": 0.0349, "electrons": "30 σ, 32 π, 16 δ, 4 φ", "spin": 0, "S²": 0.0, "highest_filled_level_eV": -4.28, "dipole_D": -2.52, "starts_tried": 8}, {"distance_Å": 0.7, "screening": 0.0231, "electrons": "30 σ, 32 π, 16 δ, 4 φ", "spin": 0, "S²": 0.21, "highest_filled_level_eV": -4.34, "dipole_D": -1.42, "next_configuration_eV": 0.53, "starts_tried": 10}, {"distance_Å": 0.8, "screening": 0.015, "electrons": "30 σ, 32 π, 16 δ, 4 φ", "spin": 0, "S²": 0.58, "highest_filled_level_eV": -4.0, "dipole_D": 0.46, "spin_in_other_methods": {"Hartree–Fock": 2}, "next_configuration_eV": 0.28, "starts_tried": 15}, {"distance_Å": 0.9, "screening": 0.00933, "electrons": "30 σ, 32 π, 16 δ, 4 φ", "spin": 0, "S²": 0.0, "highest_filled_level_eV": -3.69, "dipole_D": 1.46, "spin_in_other_methods": {"Hartree–Fock": 2}, "next_configuration_eV": 0.63, "starts_tried": 14}, {"distance_Å": 1.0, "screening": 0.00555, "electrons": "30 σ, 32 π, 16 δ, 4 φ", "spin": 0, "S²": 0.0, "highest_filled_level_eV": -3.46, "dipole_D": 1.91, "spin_in_other_methods": {"Hartree–Fock": 2}, "next_configuration_eV": 0.04, "starts_tried": 17}, {"distance_Å": 1.1, "screening": 0.00295, "electrons": "31 σ, 32 π, 15 δ, 4 φ", "spin": 2, "S²": 2.01, "highest_filled_level_eV": -4.84, "dipole_D": 0.21, "spin_in_other_methods": {"LDA": 0, "ωB97M-V": 0, "MP2": 0}, "next_configuration_eV": 0.44, "starts_tried": 16}, {"distance_Å": 1.2, "screening": 0.00116, "electrons": "31 σ, 32 π, 15 δ, 4 φ", "spin": 2, "S²": 2.01, "highest_filled_level_eV": -5.16, "dipole_D": 0.93, "next_configuration_eV": 0.3, "starts_tried": 41}, {"distance_Å": 1.3, "screening": -5.58e-05, "electrons": "31 σ, 32 π, 15 δ, 4 φ", "spin": 2, "S²": 2.01, "highest_filled_level_eV": -5.25, "dipole_D": 1.57, "next_configuration_eV": 0.35, "starts_tried": 42}, {"distance_Å": 1.4, "screening": -0.000861, "electrons": "31 σ, 32 π, 15 δ, 4 φ", "spin": 2, "S²": 2.01, "highest_filled_level_eV": -5.21, "dipole_D": 2.09, "next_configuration_eV": 0.35, "starts_tried": 45}, {"distance_Å": 1.5, "screening": -0.00136, "electrons": "31 σ, 32 π, 15 δ, 4 φ", "spin": 2, "S²": 2.02, "highest_filled_level_eV": -5.17, "dipole_D": 2.5, "next_configuration_eV": 0.64, "starts_tried": 38}]}, "convergence_with_the_basis": [{"distance_Å": 0.3, "r²SCAN_eV": {"double_zeta": 2892.0, "triple_zeta": 2876.0, "quadruple_zeta": 2874.3}, "triple_over_quadruple_in_%": 0.1}, {"distance_Å": 0.6, "r²SCAN_eV": {"double_zeta": 388.7, "triple_zeta": 382.4, "quadruple_zeta": 381.6}, "triple_over_quadruple_in_%": 0.2}, {"distance_Å": 1.0, "r²SCAN_eV": {"double_zeta": 37.92, "triple_zeta": 36.48, "quadruple_zeta": 36.14}, "triple_over_quadruple_in_%": 0.9}, {"distance_Å": 1.2, "r²SCAN_eV": {"double_zeta": 7.038, "triple_zeta": 6.359, "quadruple_zeta": 6.235}, "triple_over_quadruple_in_%": 2.0}], "against_VASP": {"about": "How close VASP's PAW files can come. These are other runs than those above: r²SCAN without spin and with Fermi smearing of 0.3 eV, for the pair and its atoms, so that both codes treat spin and occupations alike. The values are free energies. VASP had its PBE-made files, a cubic box of 11 Å and the stated cutoff. Its error is against PySCF with all electrons, and includes those of its frozen cores, its overlapping spheres, its cutoff and its box, and that of PySCF's basis. The box's reached 3.5% in tests with Cs, at 3 eV. VASP's error is given as a percentage only where the all-electron repulsion is over 3 eV. A null is a run that didn't converge or finish, as VASP's may not where its spheres overlap far.", "values": [{"distance_Å": 0.8, "all_electrons_eV": 119.9, "VASP_eV": {"C and Os at 400 eV": 92.14, "C and Os_pv at 400 eV": 125.7, "C_h_GW and Os_sv_GW at 900 eV": 114.2}, "error_in_%": {"C and Os at 400 eV": -23.2, "C and Os_pv at 400 eV": 4.8, "C_h_GW and Os_sv_GW at 900 eV": -4.8}}, {"distance_Å": 0.9, "all_electrons_eV": 65.08, "VASP_eV": {"C and Os at 400 eV": 56.86, "C and Os_pv at 400 eV": 74.79, "C_h_GW and Os_sv_GW at 900 eV": 64.58}, "error_in_%": {"C and Os at 400 eV": -12.6, "C and Os_pv at 400 eV": 14.9, "C_h_GW and Os_sv_GW at 900 eV": -0.8}}, {"distance_Å": 1.0, "all_electrons_eV": 33.36, "VASP_eV": {"C and Os at 400 eV": 32.66, "C and Os_pv at 400 eV": 41.96, "C_h_GW and Os_sv_GW at 900 eV": 34.08}, "error_in_%": {"C and Os at 400 eV": -2.1, "C and Os_pv at 400 eV": 25.8, "C_h_GW and Os_sv_GW at 900 eV": 2.1}}, {"distance_Å": 1.1, "all_electrons_eV": 14.75, "VASP_eV": {"C and Os at 400 eV": 16.43, "C and Os_pv at 400 eV": 20.96, "C_h_GW and Os_sv_GW at 900 eV": 15.31}, "error_in_%": {"C and Os at 400 eV": 11.4, "C and Os_pv at 400 eV": 42.1, "C_h_GW and Os_sv_GW at 900 eV": 3.8}}, {"distance_Å": 1.2, "all_electrons_eV": 3.685, "VASP_eV": {"C and Os at 400 eV": 5.649, "C and Os_pv at 400 eV": 7.652, "C_h_GW and Os_sv_GW at 900 eV": 3.901}, "error_in_%": {"C and Os at 400 eV": 53.3, "C and Os_pv at 400 eV": 107.7, "C_h_GW and Os_sv_GW at 900 eV": 5.9}}, {"distance_Å": 1.3, "all_electrons_eV": -2.853, "VASP_eV": {"C and Os at 400 eV": -1.368, "C and Os_pv at 400 eV": -0.596, "C_h_GW and Os_sv_GW at 900 eV": -2.826}}, {"distance_Å": 1.4, "all_electrons_eV": -6.554, "VASP_eV": {"C and Os at 400 eV": -5.667, "C and Os_pv at 400 eV": -5.431, "C_h_GW and Os_sv_GW at 900 eV": -6.577}}, {"distance_Å": 1.5, "all_electrons_eV": -8.444, "VASP_eV": {"C and Os at 400 eV": -7.988, "C and Os_pv at 400 eV": -7.951, "C_h_GW and Os_sv_GW at 900 eV": -8.463}}, {"distance_Å": 1.6, "all_electrons_eV": -9.181, "VASP_eV": {"C and Os at 400 eV": -8.958, "C and Os_pv at 400 eV": -8.975, "C_h_GW and Os_sv_GW at 900 eV": -9.187}}, {"distance_Å": 1.8, "all_electrons_eV": -8.789, "VASP_eV": {"C and Os at 400 eV": -8.72, "C and Os_pv at 400 eV": -8.737, "C_h_GW and Os_sv_GW at 900 eV": -8.781}}, {"distance_Å": 2.0, "all_electrons_eV": -7.377, "VASP_eV": {"C and Os at 400 eV": -7.338, "C and Os_pv at 400 eV": -7.351, "C_h_GW and Os_sv_GW at 900 eV": -7.365}}]}, "notes_on_the_results": {"doubts": ["At 0.7 Å a coupled-cluster amplitude is over 0.25, so one determinant describes the pair poorly, and MP2 and CCSD(T) are less sure there."]}, "run_times": ["a free atom's levels in PySCF, in r²SCAN and then Hartree–Fock, to choose its frozen core, 2 runs (1 atoms): 2 to 20 s each on 16 vCPUs (AMD EPYC).", "all-electron runs of a free atom in PySCF: a search of its configurations in r²SCAN, and then LDA, PBE0, ωB97M-V, Hartree–Fock, MP2 and CCSD(T), 2 runs (1 atoms): 6 to 469 s each on 16 vCPUs (AMD EPYC, Intel Xeon).", "all-electron runs of the pair at each distance in PySCF: a search of its configurations in r²SCAN, and then LDA, PBE0, ωB97M-V, Hartree–Fock, MP2 and CCSD(T) (2 atoms): 2,718 s on 32 vCPUs (AMD EPYC).", "a search of the pair's configurations, in all-electron Hartree–Fock in PySCF (2 atoms): 1,369 s on 16 vCPUs (Intel Xeon).", "all-electron runs of a free atom in PySCF, from each high-spin filling of its s and d orbitals: r²SCAN, LDA, PBE0, ωB97M-V, Hartree–Fock, MP2 and CCSD(T) (1 atoms): 828 s on 16 vCPUs (AMD EPYC).", "all-electron r²SCAN single points without spin in PySCF, of the pair and its atoms (2 atoms): 130 s on 16 vCPUs (AMD EPYC)."]}